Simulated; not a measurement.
{"formula": "C21H18O7", "space_group": "P1", "property": "effective masses", "method": {"name": "r²SCAN+rVV10 without spin–orbit coupling or phonons, as the bare bands' conductivity masses, averaged over each edge's carriers at 300 K", "program": "The DFT code and BoltzTraP2 26.3.1"}, "notes": ["A carrier's mass is the harmonic mean over directions.", "The distance to the next band is the least at one k-point, among the states within 0.1 eV of the edge.", "A density-of-states mass gives the effective density of states at 300 K, and can lie under the conductivity mass where a band isn't parabolic.", "Values are capped at 50 mₑ. A heavier mass is only rough, and the interpolation's noise can make it far too light.", "Coordinates of k are in the reciprocal axes of the conventional cell."], "caution": "The crystal's structure or ground state is in some doubt; see the notes after the results.", "structure": {"cell": {"a": 3.753, "b": 8.085, "c": 14.442, "alpha": 72.1, "beta": 85.26, "gamma": 84.18}, "sites": [["C", "1a", 0, 0, 0], ["C", "1a", 0.0504, 0.2601, 0.4508], ["C", "1a", 0.0446, 0.9755, 0.2118], ["C", "1a", 0.066, 0.9811, 0.3061], ["C", "1a", 0.1088, 0.1259, 0.0326], ["C", "1a", 0.1384, 0.1188, 0.1327], ["C", "1a", 0.1858, 0.1278, 0.3239], ["C", "1a", 0.2562, 0.265, 0.1499], ["C", "1a", 0.2799, 0.27, 0.2446], ["C", "1a", 0.3698, 0.5703, 0.6574], ["C", "1a", 0.3957, 0.7394, 0.5942], ["C", "1a", 0.472, 0.5254, 0.7525], ["C", "1a", 0.5249, 0.8644, 0.6267], ["C", "1a", 0.507, 0.5475, 0.1858], ["C", "1a", 0.6027, 0.6521, 0.7843], ["C", "1a", 0.6289, 0.8224, 0.7227], ["C", "1a", 0.7602, 0.9463, 0.7618], ["C", "1a", 0.8492, 0.7151, 0.9171], ["C", "1a", 0.8516, 0.8962, 0.8596], ["C", "1a", 0.8482, 0.7019, 0.3757], ["C", "1a", 0.964, 0.0295, 0.8972], ["H", "1a", 0.0451, 0.6367, 0.3356], ["H", "1a", -0.0404, 0.2028, 0.5266], ["H", "1a", 0.1769, 0.2471, 0.9785], ["H", "1a", 0.2651, 0.4718, 0.6326], ["H", "1a", 0.3075, 0.7755, 0.5207], ["H", "1a", 0.3257, 0.3744, 0.0881], ["H", "1a", 0.2881, 0.6084, 0.1382], ["H", "1a", 0.4503, 0.3954, 0.8023], ["H", "1a", 0.5458, 0.9956, 0.5785], ["H", "1a", 0.5979, 0.6416, 0.2167], ["H", "1a", 0.5979, 0.7356, 0.3381], ["H", "1a", 0.7258, 0.5019, 0.1432], ["H", "1a", 0.8232, 0.3231, 0.4069], ["H", "1a", 0.798, 0.6155, 0.4491], ["H", "1a", 0.8988, 0.1661, 0.7514], ["H", "1a", 0.9325, 0.8751, 0.0487], ["H", "1a", 1.2421, 0.3557, 0.4458], ["H", "1a", 0.9441, 0.8644, 0.1989], ["O", "1a", -0.0229, 0.8523, 0.3879], ["O", "1a", 0.2178, 0.119, 0.418], ["O", "1a", 0.3917, 0.4072, 0.2669], ["O", "1a", 0.7086, 0.6022, 0.8773], ["O", "1a", 0.7899, 0.105, 0.705], ["O", "1a", 0.9669, 0.6481, 0.9971], ["O", "1a", 1.0145, 0.1782, 0.8367]], "relaxed_in": "r²SCAN+rVV10", "starting_structure": "a measured one from the Crystallography Open Database"}, "values": {"electron_mass_mₑ": 20, "electron_masses_by_direction_mₑ": {"at 10° from a": 10, "at 16° from b": 20, "at 5° from the normal to the ab plane": "over 50"}, "electron_density_of_states_mass_mₑ": 9.9, "effective_density_of_conduction_states_at_300_K_per_cm3": 7.8e+20, "conduction_bottom_at": "zone-boundary point k = (0, 0, 0.5)", "distance_to_the_next_conduction_band_eV": 0.93, "hole_mass_mₑ": 13, "hole_masses_by_direction_mₑ": {"along a": 4.6, "at 6° from b": "over 50", "normal to the ab plane": "over 50"}, "hole_density_of_states_mass_mₑ": 8.4, "effective_density_of_valence_states_at_300_K_per_cm3": 6.1e+20, "valence_top_at": "zone-boundary point k = (0, 0.5, 0)", "distance_to_the_next_valence_band_eV": 0.38}, "ground_state": {"method": "r²SCAN+rVV10", "program": "dft", "energy_above_hull_meV_per_atom": 251, "magnetic_order": "none"}, "notes_on_the_results": {"notes": ["Electrons, whose edge lies at the zone-boundary point k = (0, 0, 0.5): 10.5 mₑ at 10° from a, 20.3 at 16° from b and 140 at 5° from the normal to the ab plane, with a harmonic mean of 19.8. Their density-of-states mass, with all bands and valleys, is 9.88 mₑ. At the edge's own wavevector, the next band lies 0.98 eV higher. Among the states within 0.1 eV of the edge, that vertical distance falls to about 0.93 eV.", "Holes, whose edge lies at the zone-boundary point k = (0, 0.5, 0): 4.57 mₑ along a, 64 at 6° from b and 1100 normal to the ab plane, with a harmonic mean of 12.7. Their density-of-states mass, with all bands and valleys, is 8.38 mₑ. At the edge's own wavevector, the next band lies 0.45 eV lower. Among the states within 0.1 eV of the edge, that vertical distance falls to about 0.38 eV.", "The remaining notes are on the crystal's structure and ground state.", "Its volume ends 10% smaller and its cell's a ends 9% shorter than in the measured structure from which it began. The calculation leaves out thermal and zero-point expansion.", "In our tests on crystals of molecules, so narrow a gap in r²SCAN+rVV10 was typically 25 to 40% narrower than HSE06's, which may itself be too narrow."], "on_the_method": {"known_error": "We have no test on crystals of molecules or on bands as narrow as its electrons' and holes', whose masses depend strongly on the functional, and whose real carriers often hop as small polarons."}}, "run_times": {"this_property": ["r²SCAN+rVV10 single point with band energies, 4 runs (46 atoms, 30 k-points): from 17 s (bands at 83 k-points) to 78 s (bands at 320 k-points) on 16 vCPUs (AMD EPYC), summing to 3.3 min.", "BoltzTraP2, band interpolation and Boltzmann transport (46 atoms, 3 bands, 167 irreducible k-points): 2 s on 4 vCPUs (AMD EPYC).", "Together these used 53 vCPU-minutes."]}}